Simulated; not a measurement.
{"formula": "Ca2CoScO6", "space_group": "P2_1/c", "property": "altermagnetism and spin splitting", "method": {"name": "r²SCAN+U (U = 2.3 eV on Co)", "program": "dft", "known_error": "Its classing of a given order agreed with a second analysis for all 137 antiferromagnets in our tests, so it is as sure as the calculated order and structure."}, "notes": ["These values belong to the calculated collinear order, which may well not be the real one, and another order would have others.", "The remaining notes are on the crystal's structure and ground state.", "In our tests on oxides, the gap in r²SCAN with a U missed measured ones by 0.5 eV on average, and was about as often too wide as too narrow.", "r²SCAN+U can choose the wrong magnetic order, or give one to a crystal that really has none."], "values": {"is_altermagnet": false, "largest_spin_moment_within_a_sphere_μB": 1.65, "best_other_order_less_best_altermagnet_meV_per_magnetic_atom": -1.6}, "structure": {"cell": {"a": 5.34, "b": 5.452, "c": 9.305, "beta": 124.66}, "sites": [["Ca", "4e", 0.2393, 0.0473, 0.75], ["Co", "2a", 0, 0, 0], ["Sc", "2d", 0.5, 0, 0.5], ["O", "4e", 0.1482, 0.222, 0.4586], ["O", "4e", 0.2379, 0.6946, 0.4601], ["O", "4e", 0.3148, 0.0207, 0.2371]], "relaxed_in": "r²SCAN+U (U = 2.3 eV on Co)", "starting_structure": "a calculated one from the Alexandria database"}, "ground_state": {"method": "r²SCAN+U", "program": "dft", "energy_above_hull_meV_per_atom": 99, "magnetic_order": "antiferromagnetic"}, "notes_on_the_results": {"notes": ["In the calculated order, spins are opposed in all of the Co–Co pairs at 5.34 Å and in half at 5.39 Å. The real crystal's pattern can be another.", "It isn't an altermagnet, since a translation takes one spin's atoms to the other's, which makes the two spins' bands the same at every k-point. Of the orders that were searched, the best altermagnet lies 1.6 meV per Co higher. That compares the best order of each sort on the structure and k-points of the search's rougher runs, and so leaves out what each gains by relaxing. The two oppose about the same shares of the near pairs of spins, so a list of orders by those shares may show them as one."]}}